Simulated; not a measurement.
{"formula": "CaBi2O4", "space_group": "Fdd2", "property": "elastic stiffness", "method": {"name": "r²SCAN, from the stresses under strains of about 1% with the atoms relaxed, at 0 K", "program": "dft", "known_error": "In our tests of r²SCAN on semiconductors and insulators without moments, the bulk modulus was typically 6% from the measured one (167 crystals), and the shear modulus 4%, mostly too high (57)."}, "notes": ["The constants are the independent ones, in Voigt's notation, with x along a and y in the plane of a and b.", "The first three moduli are a polycrystal's, as Hill's means of Reuss's and Voigt's bounds, and they give the sound speeds and the Debye temperature. The hydrostatic bulk modulus is a single crystal's, in the limit of zero pressure. The minimum conductivity is Cahill's estimate of what vibrations alone would carry in the same solid fully disordered, at high temperature, and isn't the crystal's.", "An elastically stable crystal can still have unstable vibrations.", "The values leave out spin–orbit coupling.", "The remaining notes are on the crystal's structure and ground state.", "The gap in r²SCAN is typically 20 to 30% too narrow, by our tests.", "With spin–orbit coupling a gap in r²SCAN is usually too narrow, so it needn't be nearer the real one than the gap without."], "structure": {"cell": {"a": 11.526, "b": 12.029, "c": 6.681}, "sites": [["Ca", "8a", 0, 0, 0], ["Bi", "16b", 0.0487, 0.2417, 0.7488], ["O", "16b", 0.1299, 0.1657, 0.4911], ["O", "16b", 0.1167, 0.4059, 0.2422]], "relaxed_in": "r²SCAN", "starting_structure": "a calculated one from the Alexandria database"}, "values": {"bulk_modulus_GPa": 83.7, "shear_modulus_GPa": 28.2, "young_modulus_GPa": 76.0, "poisson_ratio": 0.35, "elastically_stable": true, "elastic_constants_GPa": {"C11": 107, "C12": 51.8, "C13": 59.9, "C22": 143, "C23": 74.1, "C33": 148, "C44": 35.8, "C55": 40.1, "C66": 11.0}, "density_g_per_cm3": 7.49, "hydrostatic_bulk_modulus_GPa": 82.0, "bulk_modulus_bounds_GPa": [82.0, 85.5], "shear_modulus_bounds_GPa": [24.8, 31.5], "universal_anisotropy_index": 1.4, "bulk_over_shear_modulus": 2.97, "young_moduli_along_x_y_z_GPa": [78.5, 100, 97.2], "linear_compressibilities_along_x_y_z_per_TPa": [6.28, 3.42, 2.51], "longitudinal_sound_speed_km_per_s": 4.03, "transverse_sound_speed_km_per_s": 1.94, "mean_sound_speed_km_per_s": 2.18, "debye_temperature_K": 255, "minimum_lattice_thermal_conductivity_W_per_m_K": 0.68}, "ground_state": {"method": "r²SCAN", "program": "dft", "energy_above_hull_meV_per_atom": 135, "magnetic_order": "none"}, "notes_on_the_results": {"notes": ["The remaining notes are on the crystal's structure and ground state.", "The crystal lies 135 meV per atom above another structure of this formula, one from the Materials Project in space group C2/c."]}, "run_times": {"this_property": ["r²SCAN relaxation in a fixed cell for the elastic constants, 7 runs (14 atoms, 105 k-points): from 21 s (3 steps) to 59 s (6 steps) on 16 vCPUs (Intel Xeon), summing to 4.3 min."]}}